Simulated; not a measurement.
{"formula": "LaCuOS", "space_group": "P4/nmm", "property": "Bader charges", "method": {"name": "r²SCAN, with Bader's analysis of the density", "program": "our DFT code", "known_error": "In our tests on over 100 crystals, our DFT code's and VASP's mean charges of an element differed by 0.01 e in the median, and by about 0.3 e at most, in perchlorates, where our DFT code's match a calculation with all the electrons."}, "notes": ["A Bader charge is not an oxidation state: in a salt it's usually smaller, and in an alloy it also counts how the atoms share the space.", "Our own script averages the atoms' charges, and gives any maximum of the density on a bond between two like atoms of a non-metal or metalloid to those atoms.", "The remaining notes are on the crystal's structure and ground state.", "r²SCAN puts Cu's and Ag's filled d levels too high, so such a compound's gap is typically 0.6 to 1.1 eV too narrow, and can close."], "structure": {"origin_choice": 2, "cell": {"a": 3.98, "c": 8.535}, "sites": [["La", "2c", 0.25, 0.25, 0.3515], ["Cu", "2a", 0.75, 0.25, 0], ["O", "2b", 0.75, 0.25, 0.5], ["S", "2c", 0.25, 0.25, 0.8418]], "relaxed_in": "r²SCAN", "starting_structure": "a measured one from the Crystallography Open Database"}, "values": {"mean_charges_e": {"La": 2.04, "Cu": 0.43, "O": -1.33, "S": -1.14}, "mean_basin_volumes_Å3": {"La": 19.0, "Cu": 12.8, "O": 12.8, "S": 23.0}}, "ground_state": {"method": "r²SCAN", "program": "our DFT code", "energy_above_hull_meV_per_atom": 0, "magnetic_order": "none"}, "run_times": {"this_property": ["Our DFT code, r²SCAN single point with Bader charges (8 atoms, 294 k-points): 7 s on 4 vCPUs (AMD EPYC)."]}}